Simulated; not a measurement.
{"material": "amorphous Ni₆₉La₂₅P₆", "nominal_atomic_percent": {"La": 25.0, "Ni": 69.0, "P": 6.0}, "how_its_cells_were_made": "The learned potential PET-MAD-S 1.6 cooled 6 melts of about 100 atoms (starting temperature 1600 to 2000 K) at 17 to 23 K/ps, with its pressure corrected to DFT's, to 45% of their starting temperature, and then to 300 K in a few ps. VASP, in r²SCAN at one k-point, without spin, then relaxed each glass's atoms and volume at 0 K. So fast a quench leaves more disorder than a real glass has, and the composition may really crystallise or unmix.", "cell": "Number 5 of 6. One cell's values scatter about the glass's.", "atoms_in_the_cell": {"La": 24, "Ni": 67, "P": 6}, "structure": {"method": "A learned potential's quench, relaxed in r²SCAN by VASP.", "cubic_cell_side_angstrom": 11.753, "positions_angstrom": {"La": [[7.3, 1.01, 11.56], [3.17, 7.21, 7.94], [6.72, 8.69, 11.46], [0.44, 0.97, 0.61], [3.49, 0.11, 9.94], [11.36, 7.95, 8.54], [4.24, 4.31, 1.59], [8.63, 7.08, 6.29], [7.48, 3.62, 2.81], [8.07, 0.66, 5.69], [1.4, 5.7, 3.45], [1.53, 0.86, 6.48], [7.78, 4.55, 9.08], [9.22, 10.68, 8.6], [5.72, 9.7, 7.29], [4.55, 2.21, 4.62], [11.12, 10.82, 3.79], [4.29, 3.97, 7.62], [2.54, 9.2, 4.33], [10.94, 2.7, 3.87], [1.06, 3.29, 9.41], [6.33, 8.55, 3.76], [10.56, 7.14, 0.51], [2.09, 6.22, 11.14]], "Ni": [[9.57, 11.52, 1.61], [8.66, 1.55, 8.75], [5.97, 6.38, 2.01], [10.37, 6.41, 3.75], [11.41, 5.76, 5.72], [11.22, 8.29, 5.33], [1.97, 2.77, 2.55], [4.56, 8.11, 9.84], [7.02, 4.47, 5.81], [3.56, 9.4, 11.46], [2.5, 2.88, 0.11], [5.54, 2.24, 9.45], [3.25, 1.11, 1.58], [6.64, 2.5, 7.21], [11.59, 9.75, 1.14], [4.2, 11.22, 3.02], [1.21, 9.23, 6.84], [6.22, 11.63, 4.07], [1.79, 2.89, 4.84], [4.25, 7.2, 0.53], [7.89, 6.0, 3.82], [9.36, 8.38, 3.59], [4.24, 11.29, 5.4], [5.54, 5.6, 4.18], [10.95, 10.45, 6.5], [3.85, 7.01, 2.93], [10.09, 4.75, 2.16], [10.53, 1.15, 6.87], [6.57, 10.73, 1.89], [9.94, 2.64, 10.59], [3.65, 6.33, 5.34], [9.77, 0.39, 10.97], [1.93, 4.68, 6.29], [8.92, 3.08, 6.62], [5.34, 5.94, 10.5], [8.36, 6.78, 1.7], [2.33, 10.64, 1.55], [0.67, 10.97, 8.3], [10.42, 3.04, 8.4], [3.13, 10.53, 7.41], [8.93, 9.56, 5.67], [4.66, 11.27, 0.64], [4.71, 1.99, 11.72], [7.98, 0.98, 2.73], [8.58, 4.27, 0.17], [4.43, 9.17, 1.87], [9.62, 2.22, 1.28], [2.1, 0.6, 3.61], [10.7, 5.1, 9.9], [6.22, 3.78, 11.29], [5.62, 1.29, 2.15], [2.09, 8.16, 1.53], [11.65, 10.47, 10.48], [0.79, 4.11, 1.14], [4.73, 0.79, 7.36], [11.25, 0.98, 9.26], [5.99, 6.86, 8.35], [11.54, 3.5, 6.42], [10.04, 5.15, 7.53], [4.01, 3.9, 10.35], [9.44, 4.62, 5.01], [0.04, 8.17, 2.95], [8.69, 9.27, 1.56], [1.45, 7.05, 6.02], [0.58, 5.56, 8.03], [2.11, 9.38, 9.39], [8.3, 10.5, 3.57]], "P": [[10.72, 4.13, 0.14], [1.45, 9.38, 11.5], [7.02, 5.74, 0.22], [6.65, 0.59, 8.49], [5.7, 6.31, 6.27], [9.75, 10.06, 11.59]]}}, "density": {"method": "The volume that VASP's r²SCAN gave after the learned potential's quench.", "known_error": "Against 31 measured amorphous metals it was 3% high on average, and its root-mean-square error in a change was 9%.", "g_per_cm3": 7.62}, "resistivity": {"method": "Calculated by the Kubo–Greenwood formula, in r²SCAN without spin, by our plane-wave PAW DFT code, at 500 eV on a shifted 3×3×3 mesh. The formula's delta function is broadened to a half-width of 0.1 eV at 1/e of its height. The conductivity is averaged over the axes. The structure is VASP's relaxed one, with no thermal motion, so the temperature enters only by the Fermi function. Spin–orbit coupling, localisation beyond the cell, and a real sample's impurities, voids and surfaces are left out.", "known_error": "It narrowly missed our bar on 93 measured amorphous metals with under 40% of Mn, Fe and Co. It was about 10% low on average, and the root-mean-square error of the logarithm was 26% (32% among films), against 53% for one constant. By a split made afterwards, the 71 that are based on transition metals give 21% against 28%, with 83% of clearly different pairs in the right order, where our bar is 85%. All ten that measure over 300 µΩ cm came out at 0.4 to 0.7 of that. Only one of the 93 held nitrogen, and none was a boride or phosphide of an early transition metal.", "cautions": ["Some of these results are doubtful; see the notes after them."], "at_300_k_microohm_cm": 221.0, "at_other_broadenings_microohm_cm": {"0.05 eV": 235.0, "0.2 eV": 214.0, "0.4 eV": 203.0}, "notes_on_the_results": {"cautions": ["In this cell, the program found no broadening at which the conductivity is level at 300 K.", "The ten checked alloys that were calculated at over 200 µΩ cm came out at 0.5 to 1.4 of their measured values, and mostly too low."]}}, "density_of_states": {"method": "Our sums over the same levels, in r²SCAN without spin, by our plane-wave PAW DFT code, each broadened by exp(−x²/s²) with s = 0.15 eV, and counting both spins.", "known_error": "It wasn't checked against measurements. A measured Sommerfeld coefficient is larger than the bare one, by the electrons' coupling to vibrations and spins.", "at_the_fermi_level_per_ev_and_atom": 0.72}, "run_times": ["r²SCAN ground state and Kubo–Greenwood sums in our DFT code (97 atoms): 474 s on 16 vCPUs (AMD EPYC)."]}